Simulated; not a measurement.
{"material": "amorphous ZrO₂ on monolayer MoSe₂", "family": "amorphous insulators on monolayer channels", "design": {"channel": "MoSe2", "host": "Zr", "guest": null, "share": 0.3, "nitrogen": 0}, "what": "one periodic stack of amorphous ZrO₂ and monolayer MoSe₂, with two interfaces", "formula": "Mo12Zr39H8O82Se24", "method": "A stack is periodic, with one perfect trigonal prismatic sheet of 12 formula units between the two faces of a film of the insulator. The film was melted and quenched alone by the learned potential PET-MAD, with every mass set to 25 u, and four hydrogens on each face, which extra anions balance (two H₂O in an oxide). Restraints kept it within 21 Å, the anions apart, and each hydrogen on an anion near its face. That potential, with D3's dispersion, laid the sheet on the film and set the stack's height. Then r²SCAN+rVV10 relaxed its atoms for up to about eight steps at Γ, and r²SCAN at one other k-point lined up the sheet and the film's middle by the potentials at their atoms. The insulator's edges are medians over 6 cells of the glass alone, which PET-MAD quenched and r²SCAN relaxed. They are from PBE0 with 1/ε∞ of exact exchange, in one snapshot of PET-MAD's zero-point and 300 K vibrations. The sheet is cut from the 2H crystal, as r²SCAN+rVV10 relaxes that. Its edges are the free sheet's in HSE06, each moved as spin–orbit coupling moves r²SCAN's. The code is our DFT code, but for the crystal, the spin–orbit shifts and the glass's ε∞, which are VASP's.", "check_against_measurements": {"summary": "This method failed its check, against 20 barriers for holes by photoemission on MoS₂ and WS₂ of one or more layers. A change of insulator was 1.31 eV off (root mean square), where 0.5 was allowed and predicting no change gives 1.28. The values were 1.0 eV off, and the worst, one each of TiO₂ and ZnO, 2.5 eV. Three changes of channel on silica were 0.95 eV off, against 0.57. Six conduction edges by internal photoemission were from 0.4 eV too low to 1.4 eV too high. These figures are from before hydrogen was tethered to the anions in the melt. The channel's gap, which the barrier for electrons subtracts, is unchecked, as are the density, the permittivity and the bonds.", "properties": {}}, "caveats": ["The barriers rest on the dipoles of the film's faces, which the potential and the assumed amount of hydrogen set, and the standard errors leave that out. The potential feels no long-range field, and nothing keeps a film unpolarised. So a stack's barriers are for the film's middle, between faces whose own can differ by 2 eV. An insulator that is grown on a sheet may meet it quite differently, and its screening of the sheet's gap isn't included.", "A stack has a gap if r²SCAN gives it over 0.3 eV at its one k-point. The others are averaged in, and the mean is unsound if they are the majority.", "By our own rule, a cell is partly crystallised if its cations' strongest Bragg peak is over half a perfect crystal's. Glassy ones have 0.15 to 0.4 of it, and some lie between.", "The hybrid's gaps of these glasses can miss those of real films by about 2 eV either way. Silica's is 9.9 eV against a measured 8.9 (Afanas'ev and Stesmans, 2000).", "The quick quench leaves defects in some films, such as molecules of water, or silicon with under four anions."], "this_stack": {"electron_barrier_ev": 1.605, "hole_barrier_ev": 2.044, "r2scan_gap_at_one_k_point_ev": 1.987}, "mean_of_all_stacks": {"electron_barrier_ev": 1.47, "hole_barrier_ev": 2.178, "percent_with_a_gap": 100.0}, "partly_crystallised": false, "strongest_bragg_peak_of_the_cations": 0.369, "closest_pair_across_without_hydrogen": {"atoms": "Se–O", "angstrom": 2.86}, "hydrogens_on_no_anion": 0, "oxygens_with_two_or_more_hydrogens": 1, "quench_ps": 15.0, "structure_from_learned_potential": {"lattice_angstrom": [[11.46, 0.0, 0.0], [-5.73, 9.924, 0.0], [0.0, 0.0, 25.05]], "sites_fractional": [["Mo", 0.174, 0.6693, 0.0636], ["Se", 0.8406, 0.3363, 0.9967], ["Se", 0.8425, 0.3374, 0.1269], ["Mo", 0.3406, 0.0031, 0.0638], ["Se", 0.0085, 0.6712, 0.9973], ["Se", 0.0066, 0.6685, 0.1294], ["Mo", 0.1736, 0.1693, 0.0637], ["Se", 0.8407, 0.8355, 0.9982], ["Se", 0.8401, 0.8364, 0.1298], ["Mo", 0.3397, 0.5021, 0.0642], ["Se", 0.0069, 0.1681, 0.9972], ["Se", 0.0068, 0.1703, 0.1293], ["Mo", 0.5066, 0.8355, 0.0641], ["Se", 0.1755, 0.5039, 0.9972], ["Se", 0.1727, 0.5022, 0.1297], ["Mo", 0.5065, 0.3355, 0.0635], ["Se", 0.1736, 0.0025, 0.9979], ["Se", 0.1742, 0.0034, 0.1298], ["Mo", 0.6732, 0.669, 0.0639], ["Se", 0.3398, 0.3361, 0.9978], ["Se", 0.3402, 0.3352, 0.1298], ["Mo", 0.8404, 0.0028, 0.0638], ["Se", 0.5056, 0.6679, 0.9986], ["Se", 0.5068, 0.6692, 0.1302], ["Mo", 0.6731, 0.1698, 0.0631], ["Se", 0.3409, 0.8361, 0.9979], ["Se", 0.3402, 0.8363, 0.1299], ["Mo", 0.841, 0.504, 0.0625], ["Se", 0.5062, 0.1693, 0.9973], ["Se", 0.5078, 0.1699, 0.1296], ["Mo", 0.0076, 0.8363, 0.064], ["Se", 0.6726, 0.503, 0.9972], ["Se", 0.674, 0.5018, 0.1293], ["Mo", 0.0088, 0.3367, 0.0625], ["Se", 0.6731, 0.0024, 0.9979], ["Se", 0.6736, 0.0045, 0.1297], ["O", 0.0589, 0.4818, 0.5686], ["O", 0.6695, 0.5836, 0.718], ["O", 0.4106, 0.7321, 0.4874], ["Zr", 0.7569, 0.0418, 0.5788], ["O", 0.6601, 0.8121, 0.8946], ["Zr", 0.4992, 0.4427, 0.7489], ["O", 0.4656, 0.0358, 0.6791], ["Zr", 0.2933, 0.4833, 0.3511], ["O", 0.5791, 0.3813, 0.5107], ["O", 0.7254, 0.4248, 0.6348], ["O", 0.5342, 0.3703, 0.4084], ["Zr", 0.0546, 0.335, 0.6215], ["O", 0.8081, 0.4391, 0.3183], ["O", 0.161, 0.3685, 0.4993], ["O", 0.1477, 0.5071, 0.2954], ["Zr", 0.9515, 0.8423, 0.5337], ["Zr", 0.1706, 0.7783, 0.7187], ["Zr", 0.5928, 0.7403, 0.5024], ["Zr", 0.5528, 0.8661, 0.3402], ["Zr", 0.975, 0.4251, 0.7346], ["O", 0.6353, 0.1058, 0.6082], ["O", 0.8281, 0.0477, 0.6566], ["Zr", 0.3444, 0.1118, 0.706], ["Zr", 0.1517, 0.9909, 0.42], ["O", 0.0268, 0.5979, 0.6739], ["Zr", 0.2648, 0.0665, 0.559], ["Zr", 0.702, 0.3599, 0.4543], ["O", 0.0794, 0.6484, 0.3783], ["O", 0.7199, 0.2492, 0.2314], ["O", 0.0902, 0.9382, 0.596], ["O", 0.2871, 0.1954, 0.4332], ["Zr", 0.9797, 0.341, 0.4904], ["O", 0.3155, 0.2918, 0.7084], ["O", 0.5526, 0.5191, 0.6163], ["O", 0.6821, 0.9502, 0.5044], ["O", 0.7394, 0.6983, 0.5326], ["O", 0.5298, 0.2806, 0.7188], ["O", 0.5441, 0.2913, 0.3118], ["O", 0.881, 0.9529, 0.5725], ["O", 0.3629, 0.6951, 0.3589], ["O", 0.3199, 0.946, 0.762], ["O", 0.8365, 0.9083, 0.7907], ["O", 0.3101, 0.4343, 0.7901], ["O", 0.1363, 0.9728, 0.7016], ["Zr", 0.9842, 0.462, 0.3492], ["O", 0.1637, 0.1143, 0.7997], ["Zr", 0.6735, 0.4959, 0.3465], ["O", 0.1469, 0.4137, 0.704], ["O", 0.0604, 0.7431, 0.5252], ["O", 0.1406, 0.6055, 0.7645], ["O", 0.986, 0.7468, 0.7491], ["Zr", 0.4216, 0.8959, 0.6132], ["O", 0.9626, 0.2562, 0.7741], ["O", 0.9446, 0.8059, 0.4451], ["O", 0.0024, 0.0072, 0.3772], ["O", 0.3625, 0.4766, 0.4197], ["O", 0.7869, 0.5472, 0.4134], ["O", 0.3267, 0.2687, 0.5459], ["O", 0.2617, 0.4592, 0.6045], ["O", 0.914, 0.1712, 0.4398], ["Zr", 0.1529, 0.2666, 0.7588], ["O", 0.2101, 0.8574, 0.4386], ["Zr", 0.8447, 0.6103, 0.6867], ["Zr", 0.0892, 0.6688, 0.5937], ["O", 0.8904, 0.3135, 0.6671], ["Zr", 0.4054, 0.3749, 0.4741], ["O", 0.6269, 0.4027, 0.8074], ["O", 0.1198, 0.0125, 0.5001], ["O", 0.6623, 0.2085, 0.3958], ["Zr", 0.8094, 0.0577, 0.7408], ["O", 0.2742, 0.0485, 0.3534], ["Zr", 0.497, 0.9352, 0.7496], ["Zr", 0.0211, 0.9413, 0.7688], ["O", 0.2206, 0.8354, 0.6421], ["Zr", 0.638, 0.8059, 0.8174], ["O", 0.6815, 0.1289, 0.7298], ["Zr", 0.6685, 0.24, 0.6692], ["Zr", 0.675, 0.2153, 0.3085], ["O", 0.1026, 0.3894, 0.3865], ["O", 0.5052, 0.9239, 0.4129], ["Zr", 0.7118, 0.518, 0.5663], ["Zr", 0.3573, 0.3589, 0.6194], ["O", 0.4379, 0.7513, 0.798], ["Zr", 0.6976, 0.074, 0.4387], ["O", 0.5649, 0.0146, 0.3003], ["Zr", 0.3065, 0.7574, 0.4272], ["O", 0.4475, 0.5436, 0.5217], ["O", 0.3613, 0.77, 0.7011], ["O", 0.7721, 0.6965, 0.3302], ["O", 0.6528, 0.9867, 0.8065], ["O", 0.1515, 0.5953, 0.473], ["O", 0.9228, 0.2199, 0.5611], ["Zr", 0.0005, 0.1896, 0.3669], ["Zr", 0.3683, 0.2398, 0.3541], ["O", 0.6465, 0.7317, 0.4299], ["O", 0.7418, 0.2207, 0.4937], ["Zr", 0.8177, 0.8239, 0.3883], ["O", 0.8131, 0.4457, 0.7385], ["Zr", 0.9906, 0.6381, 0.4515], ["Zr", 0.3148, 0.599, 0.7482], ["O", 0.5648, 0.7404, 0.2844], ["O", 0.3818, 0.9868, 0.5548], ["O", 0.7468, 0.9641, 0.3728], ["O", 0.2872, 0.71, 0.5814], ["O", 0.4815, 0.4956, 0.321], ["O", 0.4508, 0.5748, 0.7035], ["O", 0.8419, 0.5026, 0.5116], ["O", 0.8291, 0.8004, 0.6712], ["Zr", 0.2713, 0.5591, 0.5302], ["O", 0.8962, 0.6665, 0.6046], ["Zr", 0.6241, 0.7224, 0.664], ["O", 0.5776, 0.8267, 0.6049], ["O", 0.3509, 0.1653, 0.6298], ["O", 0.881, 0.2416, 0.328], ["O", 0.9126, 0.423, 0.4294], ["O", 0.6319, 0.8572, 0.7208], ["O", 0.2104, 0.274, 0.334], ["O", 0.5638, 0.5907, 0.8161], ["O", 0.1207, 0.2013, 0.6275], ["Zr", 0.9863, 0.0005, 0.6441], ["O", 0.0001, 0.08, 0.7232], ["H", 0.775, 0.3408, 0.2201], ["H", 0.1856, 0.5892, 0.275], ["H", 0.6405, 0.7619, 0.2617], ["H", 0.5187, 0.5837, 0.3015], ["H", 0.6685, 0.4811, 0.8302], ["H", 0.4886, 0.55, 0.8407], ["H", 0.6751, 0.8855, 0.9176], ["H", 0.7007, 0.4102, 0.7826]]}, "structure_after_r2scan": {"lattice_angstrom": [[11.46, 0.0, 0.0], [-5.73, 9.924, 0.0], [0.0, 0.0, 25.05]], "sites_fractional": [["Mo", 0.2405, 0.6227, 0.0771], ["Se", 0.9069, 0.2895, 0.0107], ["Se", 0.9088, 0.2896, 0.1431], ["Mo", 0.4066, 0.9556, 0.0765], ["Se", 0.0738, 0.6228, 0.0108], ["Se", 0.0737, 0.6229, 0.1435], ["Mo", 0.2405, 0.123, 0.0771], ["Se", 0.9074, 0.7905, 0.0104], ["Se", 0.9071, 0.7896, 0.1434], ["Mo", 0.4074, 0.4562, 0.0773], ["Se", 0.0741, 0.1226, 0.0106], ["Se", 0.0742, 0.1234, 0.1435], ["Mo", 0.5729, 0.7889, 0.0773], ["Se", 0.2412, 0.4564, 0.0107], ["Se", 0.2404, 0.456, 0.1435], ["Mo", 0.5732, 0.2888, 0.0771], ["Se", 0.2399, 0.9561, 0.0105], ["Se", 0.2406, 0.956, 0.1433], ["Mo", 0.7405, 0.6243, 0.0765], ["Se", 0.4071, 0.2896, 0.0109], ["Se", 0.4072, 0.2891, 0.1438], ["Mo", 0.9078, 0.9565, 0.0773], ["Se", 0.573, 0.6228, 0.0107], ["Se", 0.5742, 0.623, 0.1437], ["Mo", 0.74, 0.1239, 0.0775], ["Se", 0.4068, 0.7887, 0.0105], ["Se", 0.4065, 0.7897, 0.1435], ["Mo", 0.9073, 0.4561, 0.077], ["Se", 0.5738, 0.1229, 0.0105], ["Se", 0.5714, 0.1211, 0.1432], ["Mo", 0.0734, 0.7895, 0.077], ["Se", 0.7402, 0.4562, 0.0107], ["Se", 0.7398, 0.458, 0.1424], ["Mo", 0.0743, 0.2896, 0.0767], ["Se", 0.7407, 0.9572, 0.0119], ["Se", 0.7404, 0.9565, 0.1437], ["O", 0.0368, 0.492, 0.5638], ["O", 0.6454, 0.5929, 0.7153], ["O", 0.3948, 0.7443, 0.484], ["Zr", 0.7336, 0.0508, 0.5782], ["O", 0.6201, 0.8093, 0.8942], ["Zr", 0.474, 0.4537, 0.746], ["O", 0.4369, 0.0459, 0.6774], ["Zr", 0.2827, 0.5037, 0.3463], ["O", 0.566, 0.3972, 0.5064], ["O", 0.6967, 0.4331, 0.6314], ["O", 0.5218, 0.3847, 0.4036], ["Zr", 0.0298, 0.3489, 0.6178], ["O", 0.7981, 0.4587, 0.3157], ["O", 0.1396, 0.3832, 0.4934], ["O", 0.135, 0.5236, 0.2906], ["Zr", 0.9371, 0.8665, 0.5273], ["Zr", 0.1493, 0.7889, 0.7135], ["Zr", 0.5765, 0.7532, 0.5001], ["Zr", 0.533, 0.883, 0.3354], ["Zr", 0.9543, 0.4388, 0.7297], ["O", 0.6124, 0.1152, 0.6071], ["O", 0.8007, 0.0512, 0.656], ["Zr", 0.3147, 0.1251, 0.705], ["Zr", 0.1371, 0.0087, 0.4142], ["O", 0.0041, 0.6089, 0.6699], ["Zr", 0.2487, 0.0799, 0.5549], ["Zr", 0.6879, 0.3751, 0.4496], ["O", 0.0674, 0.6678, 0.3759], ["O", 0.7341, 0.2791, 0.2305], ["O", 0.0711, 0.9613, 0.5907], ["O", 0.2724, 0.2128, 0.427], ["Zr", 0.9571, 0.3538, 0.4884], ["O", 0.3161, 0.3269, 0.6942], ["O", 0.5452, 0.5472, 0.6111], ["O", 0.6651, 0.9643, 0.5018], ["O", 0.7268, 0.7118, 0.5262], ["O", 0.5037, 0.2855, 0.7186], ["O", 0.5332, 0.3075, 0.3072], ["O", 0.8544, 0.9586, 0.5714], ["O", 0.3457, 0.7117, 0.3569], ["O", 0.2911, 0.9511, 0.7598], ["O", 0.819, 0.9092, 0.7947], ["O", 0.2764, 0.4328, 0.7781], ["O", 0.1031, 0.9648, 0.6944], ["Zr", 0.975, 0.4821, 0.3457], ["O", 0.1861, 0.1367, 0.7711], ["Zr", 0.6609, 0.5124, 0.342], ["O", 0.1287, 0.4425, 0.6949], ["O", 0.0385, 0.7608, 0.5225], ["O", 0.1188, 0.6173, 0.7612], ["O", 0.9634, 0.7548, 0.7478], ["Zr", 0.3986, 0.9047, 0.6114], ["O", 0.9461, 0.2666, 0.7619], ["O", 0.9304, 0.824, 0.4394], ["O", 0.9852, 0.025, 0.3726], ["O", 0.3526, 0.4934, 0.4146], ["O", 0.7725, 0.5632, 0.4101], ["O", 0.311, 0.2802, 0.5395], ["O", 0.2374, 0.4576, 0.5976], ["O", 0.8974, 0.1875, 0.4355], ["Zr", 0.1297, 0.2737, 0.7317], ["O", 0.1964, 0.8783, 0.4366], ["Zr", 0.82, 0.6186, 0.6838], ["Zr", 0.0673, 0.6792, 0.5894], ["O", 0.8664, 0.3276, 0.6615], ["Zr", 0.3933, 0.3896, 0.4685], ["O", 0.6035, 0.4164, 0.8051], ["O", 0.1042, 0.0322, 0.4946], ["O", 0.6502, 0.2237, 0.3918], ["Zr", 0.7837, 0.0637, 0.7409], ["O", 0.2569, 0.0651, 0.3473], ["Zr", 0.472, 0.9454, 0.7481], ["Zr", 0.008, 0.9474, 0.7675], ["O", 0.1956, 0.8439, 0.6359], ["Zr", 0.6179, 0.8161, 0.8173], ["O", 0.6572, 0.1365, 0.7271], ["Zr", 0.6406, 0.2493, 0.668], ["Zr", 0.6652, 0.2333, 0.3054], ["O", 0.0938, 0.4112, 0.382], ["O", 0.4884, 0.9411, 0.409], ["Zr", 0.7008, 0.5349, 0.5617], ["Zr", 0.3562, 0.3833, 0.6108], ["O", 0.4145, 0.7653, 0.7952], ["Zr", 0.682, 0.0863, 0.4356], ["O", 0.5515, 0.0342, 0.2953], ["Zr", 0.2905, 0.7756, 0.4248], ["O", 0.429, 0.5533, 0.5185], ["O", 0.3393, 0.7841, 0.6976], ["O", 0.752, 0.7123, 0.3264], ["O", 0.6351, 0.9976, 0.8044], ["O", 0.1361, 0.6171, 0.4711], ["O", 0.9061, 0.2261, 0.5585], ["Zr", 0.9912, 0.2107, 0.3633], ["Zr", 0.3549, 0.2569, 0.348], ["O", 0.6326, 0.75, 0.4276], ["O", 0.7255, 0.2354, 0.49], ["Zr", 0.8004, 0.8417, 0.3837], ["O", 0.7884, 0.453, 0.7343], ["Zr", 0.9742, 0.6551, 0.4481], ["Zr", 0.2931, 0.6094, 0.7463], ["O", 0.5333, 0.7507, 0.2797], ["O", 0.3626, 0.9957, 0.5522], ["O", 0.7247, 0.9764, 0.3685], ["O", 0.2663, 0.7159, 0.5792], ["O", 0.4665, 0.5075, 0.3161], ["O", 0.432, 0.5944, 0.6998], ["O", 0.8296, 0.5154, 0.5082], ["O", 0.8077, 0.8077, 0.6702], ["Zr", 0.2523, 0.5709, 0.5257], ["O", 0.8761, 0.677, 0.6031], ["Zr", 0.6029, 0.7359, 0.6619], ["O", 0.5565, 0.8393, 0.602], ["O", 0.3266, 0.178, 0.6257], ["O", 0.87, 0.2609, 0.3257], ["O", 0.8993, 0.4394, 0.4255], ["O", 0.611, 0.866, 0.7207], ["O", 0.1975, 0.2925, 0.3294], ["O", 0.5274, 0.5977, 0.8125], ["O", 0.0852, 0.2131, 0.6457], ["Zr", 0.9569, 0.9992, 0.6438], ["O", 0.9655, 0.0689, 0.7251], ["H", 0.8028, 0.3718, 0.2257], ["H", 0.1714, 0.6008, 0.2673], ["H", 0.594, 0.7768, 0.2497], ["H", 0.5019, 0.5933, 0.2955], ["H", 0.6471, 0.4919, 0.8292], ["H", 0.4552, 0.5586, 0.8385], ["H", 0.647, 0.8654, 0.9255], ["H", 0.6762, 0.4199, 0.7813]]}, "definitions": "The barrier for holes is the channel's valence edge less the insulator's, and that for electrons is the insulator's conduction edge less the channel's. By our own rule, the glass's valence edge passes over one filled level for every 20 anions, which in oxides usually puts it 0.2 to 0.7 eV under the highest, and with nitrogen can put it further. Its conduction edge passes over up to as many empty levels that are spread over fewer than ten atoms.", "run_times": ["r²SCAN and HSE06 on the channel in our DFT code, 2 runs (3 to 12 atoms): 10 to 58 s each on 16 vCPUs (AMD EPYC).", "melt, quench and vibrations of the glass with PET-MAD, 6 runs (99 atoms): 888 to 1,535 s each on 4 vCPUs (AMD EPYC, Intel Xeon).", "r²SCAN relaxation of the glass in our DFT code, 6 runs (99 atoms): 70 to 394 s each on 16 vCPUs (AMD EPYC, Intel Xeon).", "levels of the glass in our DFT code, once with HSE06 and twice with dielectric-dependent PBE0, 6 runs (99 atoms): 195 to 486 s each on 16 vCPUs (AMD EPYC, Intel Xeon).", "melt and quench of the film with PET-MAD, 16 runs (129 atoms): 1,413 to 2,103 s each on 4 vCPUs (AMD EPYC).", "relaxation of the sheet on the film with PET-MAD and D3, 16 runs (165 atoms): 474 to 759 s each on 4 vCPUs (AMD EPYC).", "r²SCAN+rVV10 relaxation of the stack in our DFT code, 16 runs (165 atoms): 70 to 221 s each on 16 vCPUs (AMD EPYC)."]}